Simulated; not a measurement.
{"formula": "YbAlPO", "space_group": "Pmc2_1", "property": "effective masses", "method": {"name": "r²SCAN without spin–orbit coupling or phonons, as the bare bands' conductivity masses, averaged over each edge's carriers at 300 K", "program": "The DFT code and BoltzTraP2 26.3.1"}, "notes": ["A carrier's mass is the harmonic mean over directions.", "The distance to the next band is the least at one k-point, among the states within 0.1 eV of the edge.", "Spin–orbit coupling on its heavy atoms can change the masses markedly.", "Values are capped at 50 mₑ. A heavier mass is only rough, and the interpolation's noise can make it far too light.", "r²SCAN puts ytterbium's filled 4f states too high, so the holes here may be theirs where a real crystal's aren't.", "Coordinates of k are in the reciprocal axes of the conventional cell.", "The remaining notes are on the crystal's structure and ground state.", "r²SCAN binds trivalent Yb too weakly, by about 0.6 eV for each Yb atom beyond its usual error, and divalent YbCl₂ by 0.4, in our tests against measurement.", "r²SCAN puts ytterbium's filled 4f states too high, so the real gap may be much wider than r²SCAN's.", "With spin–orbit coupling a gap in r²SCAN is usually too narrow, so it needn't be nearer the real one than the gap without."], "caution": "Some of these results are doubtful; see the notes after them.", "values": {"electron_mass_mₑ": 0.34, "electron_masses_by_direction_mₑ": {"along c": 0.21, "along b": 0.31, "along a": 1.2}, "electron_density_of_states_mass_mₑ": 0.67, "effective_density_of_conduction_states_at_300_K_per_cm3": 1.4e+19, "conduction_bottom_at": "near k = (0.33, 0, 0)", "distance_to_the_next_conduction_band_eV": 0.18, "hole_mass_mₑ": 11, "hole_masses_by_direction_mₑ": {"along c": 5.5, "along b": 12, "along a": "over 50"}, "hole_density_of_states_mass_mₑ": 12, "effective_density_of_valence_states_at_300_K_per_cm3": 1e+21, "valence_top_at": "zone-boundary point k = (0.5, 0, 0)", "distance_to_the_next_valence_band_eV": 0.0}, "structure": {"cell": {"a": 4.009, "b": 6.641, "c": 5.594}, "sites": [["Yb", "2a", 0, 0.2114, 0], ["Al", "2b", 0.5, 0.3789, 0.4015], ["P", "2a", 0, 0.2153, 0.5032], ["O", "2b", 0.5, 0.3872, 0.0697]], "relaxed_in": "r²SCAN", "starting_structure": "a calculated one from the Open Quantum Materials Database"}, "ground_state": {"method": "r²SCAN", "program": "dft", "energy_above_hull_meV_per_atom": 125, "magnetic_order": "none"}, "notes_on_the_results": {"notes": ["Holes, whose edge lies at the zone-boundary point k = (0.5, 0, 0): 5.51 mₑ along c, 11.9 along b and 51 along a, with a harmonic mean of 10.5. Their density-of-states mass, with all bands and valleys, is 11.8 mₑ. At the edge's own wavevector, the next band lies 0.03 eV lower. Among the states within 0.1 eV of the edge, that vertical distance falls to zero.", "HSE06 puts the conduction bottom at Γ, so the electrons' masses may differ from these.", "The gap of these bands, 0.18 eV, is well under HSE06's, 1.51, so a light band's mass is probably too light.", "The remaining notes are on the crystal's structure and ground state.", "Spin–orbit coupling takes the ground state's density of states at the Fermi level from 0.00 to 1.21 per eV per atom."], "on_the_method": {"known_error": "We have no test on bands as narrow as its holes', whose masses depend strongly on the functional, and whose real carriers often hop as small polarons."}}, "run_times": {"this_property": ["r²SCAN single point with band energies, 2 runs (8 atoms, 160 k-points): 6 s (bands at 1 k-point) and 24 s (bands at 75 k-points) on 4 vCPUs.", "r²SCAN single point with band energies, 5 runs (8 atoms, 160 k-points): from 8 s (bands at 227 k-points) to 20 s (bands at 320 k-points) on 16 vCPUs, summing to 62 s.", "BoltzTraP2, band interpolation and Boltzmann transport (8 atoms, 17 bands, 772 irreducible k-points): 50 s on 4 vCPUs (AMD EPYC).", "Together these used 22 vCPU-minutes."]}}